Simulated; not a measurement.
{"formula": "Ti(HPO3)2", "space_group": "P-3", "property": "effective masses", "method": {"name": "r²SCAN+U+rVV10 without spin–orbit coupling or phonons, as the bare bands' conductivity masses, averaged over each edge's carriers at 300 K", "program": "The DFT code and BoltzTraP2 26.3.1"}, "notes": ["A carrier's mass is the harmonic mean over directions.", "The distance to the next band is the least at one k-point, among the states within 0.1 eV of the edge.", "Values are capped at 50 mₑ. A heavier mass is only rough, and the interpolation's noise can make it far too light.", "Coordinates of k are in the reciprocal axes of the conventional cell.", "The remaining notes are on the crystal's structure and ground state.", "In our tests on oxides, the gap in r²SCAN with a U missed measured ones by 0.5 eV on average, and was about as often too wide as too narrow."], "caution": "Some of these results are doubtful; see the notes after them.", "values": {"electron_mass_mₑ": 4.7, "electron_masses_by_direction_mₑ": {"in the ab plane": 3.2, "along c": "over 50"}, "electron_density_of_states_mass_mₑ": 16, "effective_density_of_conduction_states_at_300_K_per_cm3": 1.6e+21, "conduction_bottom_at": "L", "distance_to_the_next_conduction_band_eV": 0.01, "hole_mass_mₑ": 5.0, "hole_masses_by_direction_mₑ": {"in the ab plane": 5.8, "along c": 4.0}, "hole_density_of_states_mass_mₑ": 15, "effective_density_of_valence_states_at_300_K_per_cm3": 1.4e+21, "valence_top_at": "near k = (0.25, −0.04, 0.13)", "distance_to_the_next_valence_band_eV": 0.17}, "structure": {"cell": {"a": 5.059, "c": 5.647}, "sites": [["Ti", "1a", 0, 0, 0], ["H", "2d", "1/3", "2/3", 0.523], ["P", "2d", "1/3", "2/3", 0.2762], ["O", "6g", 0.0882, 0.3479, 0.1987]], "relaxed_in": "r²SCAN+U+rVV10 (U = 1.4 eV on Ti)", "starting_structure": "a calculated one from the Alexandria database"}, "ground_state": {"method": "r²SCAN+U+rVV10", "program": "dft", "energy_above_hull_meV_per_atom": 0, "magnetic_order": "none"}, "notes_on_the_results": {"notes": ["Electrons, whose edge lies at L: 3.25 mₑ in the ab plane and 51 along c, with a harmonic mean of 4.73. Their density-of-states mass, with all bands and valleys, is 16.1 mₑ. At the edge's own wavevector, the next band lies 0.37 eV higher. Among the states within 0.1 eV of the edge, that vertical distance falls to about 0.01 eV.", "HSE06 puts the valence top near k = (0, 0, 0.25), so the holes' masses may differ from these."], "on_the_method": {"known_error": "We have no test on bands as narrow as its electrons' and holes', whose masses depend strongly on the functional and the U, and whose real carriers often hop as small polarons."}}, "run_times": {"this_property": ["r²SCAN+U+rVV10 single point with band energies, 5 runs (11 atoms, 375 k-points): from 5 s (bands at 78 k-points) to 20 s (bands at 312 k-points) on 16 vCPUs (Intel Xeon), summing to 61 s.", "r²SCAN+U+rVV10 single point with band energies (11 atoms, 375 k-points, bands at 1 k-point): 14 s on 4 vCPUs (Intel Xeon).", "BoltzTraP2, band interpolation and Boltzmann transport (11 atoms, 6 bands, 440 irreducible k-points): 14 s on 4 vCPUs (Intel Xeon).", "Together these used 18 vCPU-minutes."]}}